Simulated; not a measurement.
{"formula": "MgInAlS4", "space_group": "Imma", "property": "effective masses", "method": {"name": "r²SCAN without spin–orbit coupling or phonons, as the bare bands' conductivity masses, averaged over each edge's carriers at 300 K", "program": "The DFT code and BoltzTraP2 26.3.1", "known_error": "In our tests against HSE06 with spin–orbit coupling, r²SCAN's mean masses were 8% off for the electrons of 12 semiconductors and 13% off for the holes of nine, which were mostly too light."}, "notes": ["A carrier's mass is the harmonic mean over directions.", "The distance to the next band is the least at one k-point, among the states within 0.1 eV of the edge.", "The remaining notes are on the crystal's structure and ground state.", "The gap in r²SCAN is typically 20 to 30% too narrow, by our tests."], "values": {"electron_mass_mₑ": 0.33, "electron_masses_by_direction_mₑ": {"along c": 0.26, "along a": 0.32, "along b": 0.46}, "electron_density_of_states_mass_mₑ": 0.33, "effective_density_of_conduction_states_at_300_K_per_cm3": 4.8e+18, "conduction_bottom_at": "Γ", "distance_to_the_next_conduction_band_eV": 0.21, "hole_mass_mₑ": 0.97, "hole_masses_by_direction_mₑ": {"along c": 0.73, "along a": 0.88, "along b": 1.7}, "hole_density_of_states_mass_mₑ": 1.2, "effective_density_of_valence_states_at_300_K_per_cm3": 3.4e+19, "valence_top_at": "Γ", "distance_to_the_next_valence_band_eV": 0.0}, "structure": {"cell": {"a": 7.347, "b": 7.442, "c": 10.423}, "sites": [["Mg", "4c", 0.25, 0.25, 0.25], ["In", "4a", 0, 0, 0], ["Al", "4e", 0, 0.25, 0.6333], ["S", "8h", 0, 0.0076, 0.2493], ["S", "8i", 0.249, 0.25, 0.4969]], "relaxed_in": "r²SCAN", "starting_structure": "a calculated one from the Alexandria database"}, "ground_state": {"method": "r²SCAN", "program": "dft", "energy_above_hull_meV_per_atom": 34, "magnetic_order": "none"}, "run_times": {"this_property": ["r²SCAN single point with band energies (14 atoms, 3×3×3 k-mesh, bands at 38 k-points): 12 s on 4 vCPUs (AMD EPYC).", "r²SCAN single point with band energies, 5 runs (14 atoms, 3×3×3 k-mesh): from 11 s (bands at 256 k-points) to 28 s (bands at 320 k-points) on 16 vCPUs, summing to 80 s.", "BoltzTraP2, band interpolation and Boltzmann transport (14 atoms, 10 bands, 684 irreducible k-points): 23 s on 4 vCPUs (AMD EPYC).", "Together these used 24 vCPU-minutes."]}}